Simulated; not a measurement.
{"formula": "WO3", "space_group": "P-1", "property": "surface energy and band edges", "of": {"face": "(1 0 0)", "termination": "half a plane of O, with O at 1.58 Å and W at 1.83 Å beneath it as cut"}, "method": {"name": "r²SCAN on a slab, with HSE06 for the band edges that are marked so", "program": "dft", "known_error": "In our tests on ten faces, ionisation energies were on average 0.4 eV off in HSE06 and 0.8 in r²SCAN, and up to 1.1 and 1.7 too low (MgO), and seven faces' affinities 0.3 and 0.4 eV off on average, and up to 0.9 and 1.2; the surface energy is untested."}, "notes": ["The band edges are the crystal's own, and leave out the face's states in the gap.", "The cut leaves half of one plane on each side, and a face that ends in a whole plane can have very different values.", "The cut breaks 6.9 W–O (1.85 to 1.96 Å) bonds per nm², for the two new faces together.", "The slab is bare and stoichiometric. A learned potential (PET-OMat) chose its cut and starting positions, from which r²SCAN relaxed it, with its middle held. A reconstruction may have been missed.", "The values leave out spin–orbit coupling.", "The remaining notes are on the crystal's structure and ground state.", "The gap in r²SCAN is typically 20 to 30% too narrow, by our tests."], "caution": "Some of these results are doubtful; see the notes after them.", "values": {"surface_energy_J_per_m2": 0.84, "ionisation_energy_eV": 8.15, "electron_affinity_eV": 6.04, "ionisation_energy_hse06_eV": 8.9, "electron_affinity_hse06_eV": 5.91, "gap_at_face_eV": 1.83, "empty_surface_states_below_conduction_bottom_eV": 0.28, "tensile_surface_stress_averaged_over_directions_N_per_m": 3.5, "outer_atoms_move_out_from_slab_middle_A": {"O": {"least": 0.17, "greatest": 0.33}}}, "measured": ["Measured on WO3 (P21/c): electron affinity 6.4 eV."], "structure": {"cell": {"a": 7.361, "b": 7.525, "c": 7.734, "alpha": 89.02, "beta": 89.31, "gamma": 89.33}, "sites": [["W", "2i", 0.2429, 0.022, 0.284], ["W", "2i", 0.2488, 0.5244, 0.2167], ["W", "2i", 0.2514, 0.5292, 0.7192], ["W", "2i", 0.257, 0.0267, 0.7815], ["O", "2i", -0.0001, 0.9667, 0.2828], ["O", "2i", 0.0019, 0.4663, 0.7805], ["O", "2i", 0.2178, 0.5351, 0.4947], ["O", "2i", 0.2154, 0.0342, 1.0052], ["O", "2i", 0.2169, 0.2586, 0.276], ["O", "2i", 0.214, 0.7588, 0.7693], ["O", "2i", 0.2855, 0.7589, 0.2246], ["O", "2i", 0.2835, 0.2585, 0.731], ["O", "2i", 0.2823, 0.488, 0.9947], ["O", "2i", 0.2843, 0.9871, 0.5054], ["O", "2i", 0.4979, 0.4655, 0.282], ["O", "2i", 0.4996, 0.0331, 0.2153]], "relaxed_in": "r²SCAN", "starting_structure": "a measured one from the Crystallography Open Database", "slab": {"atoms": 96, "thickness_A": 22.1, "surface_cell": {"a": 7.53, "b": 7.73, "gamma": 89.0}}}, "ground_state": {"method": "r²SCAN", "program": "dft", "energy_above_hull_meV_per_atom": 0, "magnetic_order": "none"}, "notes_on_the_results": {"notes": ["The surface energy isn't converged with thickness: a thinner slab gives 1.0 J/m².", "Relaxed in a learned potential, the crystal itself gains a little by distorting, which may have lowered this surface energy by up to 0.06 J/m².", "The surface stress isn't converged with thickness: a thinner slab gives 2.3 N/m."]}, "run_times": {"this_property": ["The learned potential PET-OMat, first guess at the structure, which DFT may not use (32 atoms): 20 s on 4 vCPUs (AMD EPYC).", "The learned potential PET-OMat, screening and relaxations of candidate slabs, 3 runs (at most 128 atoms): from 4.5 min (1 face) to 26 min (12 faces) on 16 vCPUs, summing to 36 min.", "r²SCAN relaxation in a fixed cell, 5 runs (9 k-points, cell with vacuum): from 39 s (64 atoms, 12 steps) to 2.0 min (96 atoms, 8 steps) on 16 vCPUs, summing to 6.4 min.", "r²SCAN relaxation in a fixed cell (64 atoms, 9 k-points, cell with vacuum, 9 steps): 4 s on one H100 GPU.", "r²SCAN single point, 2 runs: 21 s (32 atoms, 36 k-points) and 43 s (64 atoms, 9 k-points, cell with vacuum) on 4 vCPUs.", "r²SCAN single point, 11 runs: from 9 s (32 atoms, 36 k-points) to 82 s (96 atoms, 9 k-points, cell with vacuum) on 16 vCPUs (AMD EPYC), summing to 5.0 min.", "r²SCAN single point with band energies, 4 runs: from 7 s (32 atoms, 3×3×3 k-mesh, bands at 1 k-point) to 2.0 min (96 atoms, 9 k-points, bands at 20 k-points, cell with vacuum) on 16 vCPUs (AMD EPYC), summing to 4.3 min.", "r²SCAN single point with band energies (32 atoms, 16 k-points, bands at 1 k-point): 20 s on 4 vCPUs (AMD EPYC).", "HSE06 single point (32 atoms, 3×3×3 k-mesh): 31 s on 32 vCPUs (AMD EPYC).", "HSE06 single point, 3 runs (64 atoms, 4 k-points, cell with vacuum): 24 to 61 min each on 16 vCPUs (AMD EPYC), summing to 2.4 h.", "Together these used 53 vCPU-hours and 4 s of an H100.", "These runs were for 3 cuts of its faces together."]}}